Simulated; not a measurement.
{"formula": "Ga2Te2ICl", "space_group": "Cm", "property": "electric field gradients and quadrupole couplings", "method": {"name": "r²SCAN+rVV10", "program": "dft", "known_error": "In our tests on 74 crystals, 83 quadrupole couplings of various elements lay typically 10% from the measured ones, and within 25% four times in five, though small ones can be far off."}, "notes": ["The gradients are for atoms at rest. Vzz is the tensor's principal value of largest size. A coupling is the size of eQVzz/h, for the isotope's tabulated quadrupole moment Q (Stone, IAEA, INDC(NDS)-0833, 2021). A site's number counts its element's sites in the structure's order.", "Spin–orbit coupling is left out, which can move the gradients at and beside Te and I. In our tests it moved some heavy elements' by next to nothing, and Bi's in Bi₂Se₃ by over half.", "The remaining notes are on the crystal's structure and ground state.", "With spin–orbit coupling a gap in r²SCAN+rVV10 is usually too narrow, so it needn't be nearer the real one than the gap without."], "caution": "Some of these results are doubtful; see the notes after them.", "values": {"sites": {"Ga1": {"Vzz_1e21_V_per_m2": -3.14, "asymmetry": 0.14, "isotope": "69Ga", "quadrupole_coupling_size_MHz": 13.0, "highest_NQR_line_MHz": 6.51}, "Ga2": {"Vzz_1e21_V_per_m2": -4.12, "asymmetry": 0.07, "isotope": "69Ga", "quadrupole_coupling_size_MHz": 17.0, "highest_NQR_line_MHz": 8.52}, "Te1": {"Vzz_1e21_V_per_m2": 10.7, "asymmetry": 0.99}, "Te2": {"Vzz_1e21_V_per_m2": -11.7, "asymmetry": 0.95}, "I": {"Vzz_1e21_V_per_m2": 66.2, "asymmetry": 0.11, "isotope": "127I", "quadrupole_coupling_size_MHz": 1101, "highest_NQR_line_MHz": 329}, "Cl": {"Vzz_1e21_V_per_m2": 18.9, "asymmetry": 0.0, "Vzz_axis": "towards a neighbouring Ga", "isotope": "35Cl", "quadrupole_coupling_size_MHz": 37.3, "highest_NQR_line_MHz": 18.6}}}, "structure": {"cell": {"a": 15.643, "b": 4.085, "c": 6.411, "beta": 92.84}, "sites": [["Ga", "2a", 0, 0, 0], ["Ga", "2a", 0.3338, 0, 0.0756], ["Te", "2a", 0.4912, 0, 0.2632], ["Te", "2a", 0.8415, 0, 0.8139], ["I", "2a", 0.1162, 0, 0.7454], ["Cl", "2a", 0.234, 0, 0.2972]], "relaxed_in": "r²SCAN+rVV10", "starting_structure": "a calculated one from the Open Quantum Materials Database"}, "ground_state": {"method": "r²SCAN+rVV10", "program": "dft", "energy_above_hull_meV_per_atom": 52, "magnetic_order": "none"}, "notes_on_the_results": {"notes": ["By Löwdin's projections, Cl's p orbital along the axis of Vzz holds 1.60 electrons, and the two across it 1.91 each on average. These counts move charge from anions to cations, so they compare only between sites with like neighbours, and to about 0.03 electron. In our tests such counts followed large changes of a gradient, but not always those of about 10%.", "Where the asymmetry is near 1, Vzz's sign and axis say little.", "The remaining notes are on the crystal's structure and ground state.", "The crystal's relaxation moved far from the starting structure.", "At its size, the gap in r²SCAN+rVV10 is typically 20 to 40% too narrow, by our tests, and can be under half the real one."]}, "run_times": {"this_property": ["r²SCAN+rVV10 single point with electric field gradients (6 atoms, 200 k-points): 42 s on 4 vCPUs (Intel Xeon).", "r²SCAN+rVV10 single point (6 atoms, 200 k-points): 72 s on 4 vCPUs (Intel Xeon).", "Together these used 7.6 vCPU-minutes."]}}